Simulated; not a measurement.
{"formula": "Na2UO2Cl4", "space_group": "C2/m", "property": "relaxed structure and formation energy", "method": {"name": "r²SCAN+rVV10", "program": "dft", "known_error": "On compounds of Pa to Cm in our tests, with or without rVV10, it missed over 50 measured formation enthalpies by 0.07 to 0.08 eV per atom and 147 volumes by 2.2% on average. Its competing phases and elements may have used any of our builds. Put on one zero, their energies agreed within 0.13 meV per atom in nine of ten, but about one magnetic run in fifty ended in another state."}, "notes": ["A learned potential took the relaxation's first steps, and DFT finished it. No distortion of lower symmetry was looked for, except any that an order of spins or orbitals brings, so the crystal may be unstable against one.", "The values with spin–orbit coupling rest on a further run, with no atom moved. All the others leave it out. With Pa to Cm we haven't tested the coupling's effect on the formation energy against measurement, and it can differ much between functionals and between programs.", "The hull is built from a list of measured and predicted phases of these elements, in the same method. Most of those were relaxed by a learned potential and then loosely by DFT, which in a few left the potential's cell as it was.", "In our tests the cohesive energies of Th to Cm missed by up to 1 eV per atom.", "The formation energy is relative to bcc Na, α-U, O₂ molecules and Cl₂ molecules.", "Our list of phases has no other structure of this formula, so none was compared.", "Uranium has no stable isotope, so this crystal is radioactive.", "Where empty 5f levels set the gap, that in r²SCAN+rVV10 can be far narrower than a hybrid functional's, and we haven't tested it against measurement.", "With spin–orbit coupling a gap in r²SCAN+rVV10 is usually too narrow, so it needn't be nearer the real one than the gap without."], "values": {"formation_energy_eV_per_atom": -2.367, "energy_above_hull_meV_per_atom": 57, "cohesive_energy_eV_per_atom": 4.5, "band_gap_eV": 2.56, "gap_is_direct": true, "least_direct_gap_eV": 2.56, "density_g_per_cm3": 2.94, "volume_Å3_per_atom": 28.75, "magnetic_order": "none", "formation_energy_with_spin_orbit_eV_per_atom": -2.378, "band_gap_with_spin_orbit_eV": 2.31, "least_direct_gap_with_spin_orbit_eV": 2.31, "dimensions_of_bonding": 3, "is_polar": false, "nearest_neighbours_Å": {"U–O": 1.78, "Na–O": 2.29, "U–Cl": 2.66}, "neighbours": {"Na": "1 O at 2.29 Å and 4 Cl (2 at 2.73 and 2 at 2.80 Å) [NaOCl₄ square pyramid]", "U": "2 O at 1.78 Å (180° apart) and 4 Cl at 2.66 Å [UO₂Cl₄ octahedron, uneven bonds, angles 86 to 94°]", "O": "1 U at 1.78 Å and 1 Na at 2.29 Å", "Cl": "1 U at 2.66 Å and 2 Na at 2.73 and 2.80 Å"}, "shortest_distances_of_other_pairs_Å": {"Na–U": 3.95}, "lowest_mixture_of_other_formulas": [{"formula": "UO2Cl2", "space_group": "Pnma", "share_of_atoms": 0.556, "formation_energy_eV_per_atom": -2.645, "structure_is_from": "the Materials Project"}, {"formula": "NaCl", "space_group": "Fm-3m", "share_of_atoms": 0.444, "formation_energy_eV_per_atom": -2.147, "structure_is_from": "the Materials Project"}], "energy_above_that_mixture_meV_per_atom": 57}, "structure": {"cell": {"a": 11.469, "b": 7.446, "c": 6.308, "beta": 106.11}, "sites": [["Na", "4i", 0.2249, 0, 0.6258], ["U", "2a", 0, 0, 0], ["O", "4i", 0.1324, 0, 0.904], ["Cl", "8j", 0.098, 0.244, 0.3062]], "relaxed_in": "r²SCAN+rVV10", "before_relaxation": {"source": "a calculated one from the Alexandria database", "space_group": "C2/m", "cell": {"a": 11.918, "b": 7.667, "c": 6.418, "beta": 106.7}, "sites": [["Na", "4i", 0.2257, 0, 0.6299], ["U", "2a", 0, 0, 0], ["O", "4i", 0.1238, 0, 0.8883], ["Cl", "8j", 0.1045, 0.2381, 0.2958]]}}, "notes_on_the_results": {"notes": ["Through its 1 O and 4 Cl, Na shares edges with 2 Na and 1 U, and corners with 3 U. Through its 2 O and 4 Cl, U shares edges with 2 Na, and corners with 6 Na.", "No moments survive from a start with parallel spins.", "The band gap is direct, at a point near k = (0, 0.71, 0). The conduction bands are as low at the zone-boundary point k = (0, 0, 0.5), to within 0.01 eV. Here k is in the reciprocal axes of the conventional cell."]}, "run_times": {"relaxation_and_ground_state": ["The learned potential PET-OMat, first guess at the structure, which DFT may not use (9 atoms): 10 s on 4 vCPUs (Intel Xeon).", "r²SCAN+rVV10 single point, 3 runs (9 atoms): from 9 s (30 k-points) to 28 s (150 k-points) on 4 vCPUs (Intel Xeon), summing to 54 s.", "r²SCAN+rVV10 relaxation (9 atoms, 36 k-points, 10 steps): 30 s on 16 vCPUs (AMD EPYC).", "r²SCAN+rVV10 single point with band energies (9 atoms, 36 k-points, bands at 90 k-points): 4 s on 16 vCPUs (AMD EPYC).", "r²SCAN+rVV10 single point with band energies (9 atoms, 36 k-points, bands at 31 k-points): 13 s on 4 vCPUs (Intel Xeon).", "r²SCAN+rVV10+SOC single point with band energies, 2 runs (9 atoms, 30 k-points): 4 s (bands at 12 k-points) and 6 s (with a search for the band edges over many further k-points) on 16 vCPUs (AMD EPYC).", "Together these used 17 vCPU-minutes."]}}